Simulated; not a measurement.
{"formula": "CsWBr6", "space_group": "R3m", "property": "effective masses", "method": {"name": "r²SCAN+U+rVV10 without spin–orbit coupling or phonons, as the bare bands' conductivity masses, averaged over each edge's carriers at 300 K", "program": "The DFT code and BoltzTraP2 26.3.1"}, "notes": ["A carrier's mass is the harmonic mean over directions.", "The distance to the next band is the least at one k-point, among the states within 0.1 eV of the edge.", "A density-of-states mass is that of one band with both spins which would hold as many carriers.", "Spin–orbit coupling on its heavy atoms can change the masses markedly.", "The moments are held in their order, which a real crystal may have lost at 300 K. Another order, even of nearly the same energy, can halve or double a heavy mass.", "These masses can depend strongly on the U, and with the same U two codes differed by a quarter in one of our tests. Real carriers in such a crystal may hop as small polarons, which are left out.", "Coordinates of k are in the reciprocal axes of the conventional cell.", "The remaining notes are on the crystal's structure and ground state.", "The magnetic orders were compared without spin–orbit coupling, which is strong on W, and can change which is lowest.", "r²SCAN+U+rVV10 can choose the wrong magnetic order, or give one to a crystal that really has none.", "With a U, an order of the d orbitals can distort a crystal far more than it really does."], "caution": "Some of these results are doubtful; see the notes after them.", "values": {"electron_mass_mₑ": 2.5, "electron_masses_by_direction_mₑ": {"in the ab plane": 2.9, "along c": 2.0}, "electron_density_of_states_mass_mₑ": 2.6, "effective_density_of_conduction_states_at_300_K_per_cm3": 1e+20, "conduction_bottom_at": "Γ", "distance_to_the_next_conduction_band_of_its_spin_eV": 0.0, "distance_to_the_conduction_bottom_of_the_other_spin_eV": 0.69, "hole_mass_mₑ": 3.8, "hole_masses_by_direction_mₑ": {"in the ab plane": 3.5, "along c": 4.9}, "hole_density_of_states_mass_mₑ": 5.6, "effective_density_of_valence_states_at_300_K_per_cm3": 3.3e+20, "valence_top_at": "near k = (0.25, 0.5, 0.5)", "distance_to_the_next_valence_band_of_its_spin_eV": 0.18, "distance_to_the_valence_top_of_the_other_spin_eV": 0.22}, "structure": {"cell": {"a": 7.462, "c": 18.19}, "sites": [["Cs", "3a", 0, 0, 0], ["W", "3a", 0, 0, 0.2493], ["Br", "9b", 0.1587, 0.8413, 0.3286], ["Br", "9b", 0.1742, 0.8258, 0.8375]], "relaxed_in": "r²SCAN+U+rVV10 (U = 3 eV on W)", "starting_structure": "a calculated one, made by putting other elements into a structure from the Materials Project or the Crystallography Open Database and relaxing it with the learned potential PET-OMat"}, "ground_state": {"method": "r²SCAN+U+rVV10", "program": "dft", "energy_above_hull_meV_per_atom": 40, "magnetic_order": "ferromagnetic"}, "notes_on_the_results": {"notes": ["Two bands of one spin meet at the conduction bottom, to within 5 meV.", "The remaining notes are on the crystal's structure and ground state.", "The crystal's structure is within 0.1 Å of space group F-43m.", "The crystal's relaxation began in space group F-43m with 8 atoms in the primitive cell, and didn't keep that symmetry.", "Another structure of this formula, one built by analogy with a form of CsWCl₆, in space group C2/c, lies 37 meV per atom below the crystal.", "The gap in r²SCAN+U+rVV10 may be too narrow, but a U on Mo or W can also open a gap in a crystal that is really a metal."], "on_the_method": {"known_error": "We have no test on magnets or on bands as narrow as its holes', whose masses depend strongly on the functional and the U, and whose real carriers often hop as small polarons."}}, "run_times": {"this_property": ["r²SCAN+U+rVV10 single point with band energies, 5 runs (8 atoms, 128 k-points, spin-polarised): from 10 s (bands at 32 k-points) to 54 s (bands at 320 k-points) on 16 vCPUs, summing to 3.0 min.", "r²SCAN+U+rVV10 single point with band energies (8 atoms, 128 k-points, bands at 1 k-point, spin-polarised): 33 s on 4 vCPUs (Intel Xeon).", "BoltzTraP2, band interpolation and Boltzmann transport (8 atoms, 9 bands, 331 irreducible k-points): 6 s on 4 vCPUs (AMD EPYC).", "Together these used 50 vCPU-minutes."]}}